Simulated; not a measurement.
{"formula": "Hf3C2S", "space_group": "P6_3/mmc", "property": "orbital make-up of the electronic states", "method": {"name": "r²SCAN, with Löwdin's projections of the states", "program": "our DFT code", "known_error": "In our tests on 61 crystals, our DFT code and VASP agreed within 0.05 eV on a centre and 1 point on a share nine times in ten, but another choice of orbitals often changes a share by 10 to 60% of itself, and typically moves a centre by 0.1 eV, or by 0.3 for an early metal's d and 0.7 for a metal's p."}, "notes": ["Our DFT code projects the states on free atoms' orbitals, made orthogonal by Löwdin's method, and our own script averages over energy, so counts and shares are approximate.", "A shell's centre is the mean energy of the middle 80% of its filled states, over all its element's atoms, and its marks are the means around their 10% and 90% points. Its count includes its share of the bonds, so a formally empty shell has one too.", "Energies are from the Fermi level, and states are counted down to −17 eV. A shell may have gaps between its marks, so its centre is a mean and needn't be a level. Weight in a distant band can pull a mark far out, and the centre too.", "Densities of states are of both spins, and are converged to about 5%, except beside narrow peaks and in dips. Those at the Fermi level are averaged over about 0.1 eV, so beside a steep edge they take in its tail.", "The rest of the states lies in shells that aren't named, such as most elements' outer s, or in no orbital, as between the atoms. Most metals' empty p shells aren't projected on, so their neighbours' counts and shares take in part of that weight.", "These states are calculated without spin–orbit coupling, which would split Hf 5d."], "structure": {"cell": {"a": 3.359, "c": 17.311}, "sites": [["Hf", "2a", 0, 0, 0], ["Hf", "4f", "1/3", "2/3", 0.1438], ["C", "4f", "1/3", "2/3", 0.5792], ["S", "2b", 0, 0, 0.25]], "relaxed_in": "r²SCAN", "starting_structure": "a calculated one from the Open Quantum Materials Database"}, "values": {"filled_shells": {"Hf 5d": {"electrons_per_atom": 2.9, "centre_eV": null, "lower_mark_eV": null, "upper_mark_eV": -1.1}, "C 2p": {"electrons_per_atom": 3.4, "centre_eV": -3.95, "lower_mark_eV": -5.9, "upper_mark_eV": -2.8}, "S 3p": {"electrons_per_atom": 4.6, "centre_eV": -5.7, "lower_mark_eV": -7.4, "upper_mark_eV": -3.4}}, "states_at_the_fermi_level_per_eV_per_atom": 0.15, "mean_states_per_eV_per_atom_in_ranges_from_the_fermi_level": {"−1.5 to 0 eV": 0.16, "−0.3 to 0 eV": 0.14, "0 to 0.3 eV": 0.17, "0 to 1.5 eV": 0.35}, "shares_at_the_fermi_level_percent": {"Hf 5d": 85, "C 2p": 8, "S 3p": 3, "the rest": 5}, "states_at_the_fermi_level_per_eV_per_atom_of_its_element": {"Hf 5d": 0.25, "C 2p": 0.033, "S 3p": 0.025}}, "ground_state": {"method": "r²SCAN", "program": "our DFT code", "energy_above_hull_meV_per_atom": 0, "magnetic_order": "none"}, "notes_on_the_results": {"notes": ["Part of Hf 5d lies far down, among the s bands, which pull its lower mark down to −10.9 eV, and can pull its centre too, which comes out at −4.51 eV, so neither is given as a value.", "Within 1.5 eV of the Fermi level the density of states, per eV and atom and averaged over about 0.1 eV, is highest (0.52) at +0.70 eV. Within 1.5 eV of the Fermi level it is lowest (0.13) at −0.30 eV."]}, "run_times": {"this_property": ["Our DFT code, r²SCAN single point with density of states (12 atoms, 432 k-points, 1,936-point k-mesh for the density of states): 16 s on 16 vCPUs (AMD EPYC)."]}}